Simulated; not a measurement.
{"formula": "Sr3LaIr8", "space_group": "R3m", "property": "magnetic ground state among collinear orders", "method": {"name": "r²SCAN", "program": "dft", "known_error": "On metals with no moment on V to Ni or in an f shell in our tests, it told rightly whether a magnet has a net moment or is an antiferromagnet in 4 of 7, gave moments to 7 of 18 that have no magnetic order, and made weak magnets' moments several times too large. Its competing phases and elements may have used any of our builds. Put on one zero, their energies agreed within 0.13 meV per atom in nine of ten, but about one magnetic run in fifty ended in another state."}, "notes": ["The moments are spins alone, and a site's is that within a sphere whose radius is about 0.4 of its atom's shortest bond.", "A label such as Ir1 counts that element's sites, in the structure's order.", "The values with spin–orbit coupling rest on a further run, with no atom moved and the spins started along c. All the others leave it out."], "caution": "Some of these results are doubtful; see the notes after them.", "values": {"magnetic_order": "ferromagnetic", "kind_of_order_is_decided_in_this_method": true, "net_moment_μB_per_formula_unit": 1.6, "magnetisation_T": 0.082, "site_moments_μB": {"Ir1": 0.2, "Ir2": 0.23, "Ir3": 0.21, "Ir4": 0.22}, "spin_polarisation_at_fermi_level_percent": -25, "with_spin_orbit": {"sizes_of_spin_moments_μB": {"Ir": 0.07}, "net_spin_moment_μB_per_formula_unit": 0.56}, "without_it_on_the_same_k_points": {"sizes_of_spin_moments_μB": {"Ir": 0.21}, "net_spin_moment_μB_per_formula_unit": 1.53}, "list_of_orders": [{"order": "parallel spins", "energy_meV_per_magnetic_atom": 0}, {"order": "no moments", "energy_meV_per_magnetic_atom": 4.1}]}, "structure": {"cell": {"a": 5.447, "c": 26.67}, "sites": [["Sr", "3a", 0, 0, 0], ["Sr", "3a", 0, 0, 0.1238], ["Sr", "3a", 0, 0, 0.4972], ["La", "3a", 0, 0, 0.6234], ["Ir", "3a", 0, 0, 0.3113], ["Ir", "3a", 0, 0, 0.8112], ["Ir", "9b", 0.1663, 0.8337, 0.895], ["Ir", "9b", 0.1673, 0.8327, 0.3939]], "relaxed_in": "r²SCAN", "starting_structure": "a calculated one from the Alexandria database"}, "ground_state": {"method": "r²SCAN", "program": "dft", "energy_above_hull_meV_per_atom": 31}, "notes_on_the_results": {"notes": ["By their coarse meshes of k-points, the list's energies can be several meV off.", "The polarisation is averaged over about 0.1 eV, and is negative since it favours the minority spin.", "DFT often gives a metal weak moments that the real one lacks, so this one's may not be real.", "This is the lowest state found from nine collinear starts. The list's distances and energies, per Ir, are from rougher runs with fewer k-points, on the structure relaxed from parallel spins. With the full k-points, and relaxed only where that promised a gain, the best other state lies 4.7 meV per Ir higher.", "Spin–orbit coupling takes the ground state's density of states at the Fermi level from 0.72 to 0.97 per eV per atom. So large a change may come from a sharp peak, and is then unreliable."]}}